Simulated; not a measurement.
{"formula": "Hf3N4", "space_group": "I-43d", "property": "point defect", "of": {"defect": "C on N's site"}, "method": {"name": "HSE06 supercell at one k-point, with the atoms held where r²SCAN left them after a search in PBEsol, and corrected for its size", "program": "VASP 6.6.1, with our DFT code for the band gap and the permittivities, and pydefect 0.10.1 for the correction", "known_error": "Only two deep acceptors' levels were checked, which were 0.06 and 0.13 eV deeper than measured."}, "notes": ["Charges from +1 to −1 were calculated, in a supercell of 56 atoms whose images lie 9.5 Å apart. There, at one mean-value k-point, away from Γ, VASP relaxed eight defect structures with PBEsol, and then, with r²SCAN, the best at each charge that the defect held. A relaxation stops, often at its first step in the second functional, once it is predicted to gain under 4 meV more in the first or 8 meV in the second, and that gain is counted. One that runs out of steps may have up to 50 meV left. The size correction (after Kumagai and Oba) uses a static permittivity of 41.", "Only the nearest neighbours are listed, so longer bonds may be left out.", "The remaining notes are on the crystal's structure and ground state.", "The measured crystal that matches it was made under high pressure, and may be only metastable at normal pressure.", "A real form can lie above another if it is made at high pressure or temperature. DFT can also misrank two forms, as r²SCAN puts rutile above anatase, and hcp Co above bcc.", "The gap in r²SCAN is typically 20 to 30% too narrow, by our tests.", "With spin–orbit coupling a gap in r²SCAN is usually too narrow, so it needn't be nearer the real one than the gap without."], "caution": "The crystal's structure or ground state is in some doubt; see the notes after the results.", "structure": {"cell": {"a": 6.708}, "sites": [["Hf", "12a", 0.375, 0, 0.25], ["N", "16c", 0.0649, 0.0649, 0.0649]], "relaxed_in": "r²SCAN", "starting_structure": "a measured one from the Crystallography Open Database"}, "values": {"host_band_gap_eV": 1.95, "stable_charges": [1, -1], "transition_levels": [{"charges": "+1/-1", "above_valence_band_eV": 0.68, "below_conduction_band_eV": 1.27}]}, "ground_state": {"method": "r²SCAN", "program": "our DFT code", "energy_above_hull_meV_per_atom": 87, "magnetic_order": "none"}, "notes_on_the_results": {"notes": ["VASP then ran HSE06 on three of the defect's structures and on the perfect cell, with the atoms held. Those are the states that were stable in r²SCAN or might become so, and the hybrid hasn't tested any other charge. The valence-band top is the perfect cell's highest level, moved by r²SCAN's step from its k-point to the true top, and the gap of 1.9 eV is HSE06's by our DFT code. These values leave out spin–orbit coupling, which narrows the ground state's gap by 0.11 eV.", "As the Fermi level rises through the gap, the defect's charge goes from +1 to −1. (+1/−1) lies 0.68 eV above the valence-band top and 1.27 eV below the conduction-band bottom. It takes more than one electron at once (negative U), and there the charge 0 lies 0.36 eV higher.", "Counting from the valence-band top, the study from r²SCAN's energies, in the same gap, has (+1/−1) at 0.57 eV.", "At a charge of −1, it has 6 Hf at 2.21 to 2.42 Å and 3 N at 2.63 Å, where N had 6 Hf at 2.19 to 2.46 Å and 3 N at 2.63 Å. At a charge of +1, it has 2 N at 1.57 to 2.74 Å and 5 Hf at 2.21 to 2.65 Å, where N had 6 Hf at 2.19 to 2.46 Å and 3 N at 2.63 Å (of which 1 Hf is now 2.56 Å away and 1 N is now 2.84 Å away), and lies 0.4 Å off the site.", "The remaining notes are on the crystal's structure and ground state.", "The crystal lies 87 meV per atom above another structure of this formula, one from OQMD in space group C2/m."]}, "run_times": {"this_property": ["Our DFT code, HSE06 single point with band energies (14 atoms, 5×5×5 k-mesh, bands at 1 k-point): 54 s on 16 vCPUs (AMD EPYC).", "Our DFT code, r²SCAN single point with band energies (14 atoms, 5×5×5 k-mesh, bands at 4 k-points): 10 s on 4 vCPUs (AMD EPYC).", "Our DFT code, r²SCAN DFPT Γ-point phonons, permittivity and Born charges with their ground state (14 atoms, 6×6×6 k-mesh, further k-points of its own for the field's response): 65 s on 16 vCPUs (AMD EPYC).", "pydefect, finite-size charge corrections, 9 runs: 2 to 3 s each on 4 vCPUs (AMD EPYC), summing to 21 s.", "Its runs, timed or not, include those on the perfect crystal, and the semilocal search for the defect's structures."]}}